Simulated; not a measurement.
{"formula": "Cs2WSe4", "space_group": "Pnma", "property": "effective masses", "method": {"name": "r²SCAN+rVV10 without spin–orbit coupling or phonons, as the bare bands' conductivity masses, averaged over each edge's carriers at 300 K", "program": "The DFT code and BoltzTraP2 26.3.1", "known_error": "In our tests against HSE06 with spin–orbit coupling, r²SCAN's mean masses were 8% off for the electrons of 12 semiconductors and 13% off for the holes of nine, which were mostly too light."}, "notes": ["A carrier's mass is the harmonic mean over directions.", "The distance to the next band is the least at one k-point, among the states within 0.1 eV of the edge.", "Spin–orbit coupling on its heavy atoms can change the masses markedly.", "The remaining notes are on the crystal's structure and ground state.", "The gap in r²SCAN+rVV10 is typically 20 to 30% too narrow, by our tests."], "values": {"electron_mass_mₑ": 1.3, "electron_masses_by_direction_mₑ": {"along b": 0.88, "along a": 1.6, "along c": 1.8}, "electron_density_of_states_mass_mₑ": 1.3, "effective_density_of_conduction_states_at_300_K_per_cm3": 3.5e+19, "conduction_bottom_at": "Γ", "distance_to_the_next_conduction_band_eV": 0.05, "hole_mass_mₑ": 1.6, "hole_masses_by_direction_mₑ": {"along b": 0.88, "along c": 1.7, "along a": 7.4}, "hole_density_of_states_mass_mₑ": 2.6, "effective_density_of_valence_states_at_300_K_per_cm3": 1e+20, "valence_top_at": "Γ", "distance_to_the_next_valence_band_eV": 0.0}, "structure": {"cell": {"a": 10.355, "b": 7.457, "c": 13.093}, "sites": [["Cs", "4c", 0.041, 0.25, 0.1624], ["Cs", "4c", 0.3403, 0.25, 0.8954], ["W", "4c", 0.249, 0.25, 0.5789], ["Se", "4c", 0.2087, 0.25, 0.405], ["Se", "4c", 0.4701, 0.25, 0.6114], ["Se", "8d", 0.1555, 0.5014, 0.6509]], "relaxed_in": "r²SCAN+rVV10", "starting_structure": "a calculated one from the Open Quantum Materials Database"}, "ground_state": {"method": "r²SCAN+rVV10", "program": "dft", "energy_above_hull_meV_per_atom": 0, "magnetic_order": "none"}, "run_times": {"this_property": ["r²SCAN+rVV10 single point with band energies, 6 runs (28 atoms, 12 k-points): from 12 s (bands at 4 k-points) to 2.2 min (bands at 320 k-points) on 16 vCPUs (AMD EPYC), summing to 7.3 min.", "r²SCAN+rVV10 single point with band energies (28 atoms, 12 k-points, bands at 1 k-point): 33 s on 4 vCPUs (AMD EPYC).", "BoltzTraP2, band interpolation and Boltzmann transport (28 atoms, 15 bands, 327 irreducible k-points): 6 s on 4 vCPUs (Intel Xeon).", "Together these used 2.0 vCPU-hours."]}}